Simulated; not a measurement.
{"film": "Ru", "face": "Ru(10-15)", "precursor": "Ru(C6H6)(chd)", "co_reactants": ["CH3OH"], "abbreviations": {"chd": "1,3-cyclohexadiene, C6H8", "C6H6": "benzene, C6H6"}, "about": "A calculated cycle of thermal atomic layer deposition (ALD), in growth on one face of the film itself, so it says nothing of nucleation on another material. Its values are calculated, and use a measurement only where they say so. The precursor and the process may never have been tried, and volatility wasn't calculated. * marks an adsorbed species, (g) a gas and (s) a solid. Formulas show which atoms are joined, and no multiple bonds.", "caveat": "In rev-vdW-DF2's tests of this slab with Cl, CO and an adatom, a finer k-mesh than the energies' moved an energy of adsorption by up to 0.01 eV (0.6%), a wider cell (where the site was the same) by 0.01 eV (0.6%), and more held layers by 0.13 eV (7.0%), where the percentages are of those energies' mean size.", "series": ["Thermal ALD on Ru(10-15) with CH3OH, in which the metal's precursor changes", "Thermal ALD on Ru(10-15) from Ru(C6H6)(chd), in which the co-reactant changes", "Thermal ALD from Ru(C6H6)(chd) and CH3OH, in which the film or its face changes"], "conditions": "Ru(C6H6)(chd) at 10 Pa for 2 s, then CH3OH at 100 Pa for 10 s, each followed by 5 s in vacuum.", "method": {"slab": "The slab was cut from the crystal at rev-vdW-DF2's lattice (a = 2.711, c = 4.276 Å), and is 7.2 Å thick, with its lowest 50% of atoms held. It has narrow (0001) terraces, between steps of both close-packed sorts.", "dft": "Plane-wave PAW DFT in our DFT code. Each adsorbed fragment and each step was calculated alone on a slab about 11 to 14 Å wide. Learned potentials proposed poses and paths, and rev-vdW-DF2 gave the structures and the adsorbates' harmonic vibrations. r²SCAN+rVV10, optB88-vdW and RPBE are single points on those. optB88-vdW is close kin to rev-vdW-DF2, so their agreement shows little. RPBE has no dispersion, and can leave a molecule unbound on those structures, which acts as a false barrier to its landing, so its kinetics means little for bulky precursors.", "network": "The steps were listed by rule: the loss of each ligand, the scissions of small fragments, chosen transfers of H and of ligands, and the ways to volatile products. A step outside that list may be faster. A metal complex or silane that any of our cycles doses is taken only in the pose in which it lands, even where a step makes it on the face. Some have a form that is lower by 0.2 to about 2 eV, so such a step can be far too slow. A larger ligand breaks down only by the one or two routes that a rough search with the learned potential PET-MAD found easiest, and takes H in one order. That choice matters: for one Ru precursor, adding other cycles' carbon fragments cut the growth 7 to 600 times, and the precursor's own deposition thousands of times.", "rates": "Harmonic transition-state theory, on the adsorbates' own modes less a saddle's lowest, with those under 50 cm⁻¹ raised to that, and ideal gases with their full entropy. There's no tunnelling, and equivalent paths count once. Diffusion and a molecule's landing in its adsorbed state are assumed to have no barrier. An atom joins or leaves a solid, with no barrier, as a bare adatom. On a flat face a lone one usually lies well above the solid, so the last ligand may leave more easily at a real step or island. A metal atom can also do so with one of the face's O, as at a kink, and in a further run with one halogen. Either can give etching, which may or may not be real. Where DFT's layers of a compound film's own elements, or of Al or Zn, gather into islands, atoms also pass straight between those and the solids, which can speed etching as well as growth, though a step's values are a lone adatom's. Other atoms first have to leave theirs.", "simulation": "Our own mean-field rate equations, with 15 sites a nm² and nothing fitted to measurements, ran from the clean face for up to 100 cycles. Residues can go on building up for thousands, so even a growth that isn't marked as still changing may later fall, or stop. By-products never return, one with a metal, Si or B but no C or H leaves no faster than its vapour pressure in that functional allows (where it isn't also a reactant, and the calculated solids and 100 Pa of O2 can make it up; RPBE's is often many powers of ten above the others', and can give false etching), and the face keeps its structure. In a cycle, residues stay on top and block the face, and a solid that their chemical potentials favour is only noted. The precursor was also run by itself, on the steps that all its cycles on this face share, and once more with its metal's carbides, nitrides, oxides and phosphides free to grow and one atomic layer of the film within reach. Any carbon of its own can also become graphite, with no barrier, in a third such run, and in no other. In those three its own O, and its N except on a nitride, are crowded as its other fragments are. No other solid has a surface of its own, so the model can miss the growth of an oxide that ends a real window. The cycles ended sooner only where they repeated exactly, or were very slow to integrate. Any others are marked as still changing if their deposit varied by over 5% plus 0.005 atoms a nm² in the last 30, unless they swing. A swing's mean can depend on the time steps. Bare foreign adatoms that are under 1e-20 a site name no solid, unless the face also holds islands of them, or bare carbon chains.", "crowding": "A fragment's binding weakens as in DFT's layers of it, or of one with the same two or more atoms other than H, and steeply beyond the densest, which a small cell can make too sharp for a large ligand. Any other, and NH3, is raised by the layer's spreading pressure times its van der Waals footprint, and if it's volatile by at most its binding. Any attraction in DFT's layers is left out, unless single atoms gather into islands. A gas with a calculated vapour pressure counts as volatile above 1e-4 Pa, a sharp switch that can itself start or stop the growth. Only this cycle's own layers lend their curves, so another cycle on this face may crowd the same fragment differently. A molecule that may lie on top of the layer takes almost no room, so one that evaporates slowly can pile up past a layer. A metal complex's saddle is raised as its reactants are, and any other by the mean of its two sides. There are no hydrogen bonds between unlike species, so NH3 and H2O are hindered too much. In 5678 of our rev-vdW-DF2 calculations of a fragment or a saddle in a layer of another, made after this rule was chosen, the mean rise was 0.52 eV, and 0.80 eV by this rule, whose mean error was 0.50 eV (77% of the rises' mean size). 40% of those layers were of O, CO, Cl or F, and 75% on pure metals. A full layer can jam, since a step's products need their whole size in it, which can give a false lack of growth. Growth can be very sensitive to those sizes: making one residue 7% smaller cut one cycle's a hundredfold, and giving fragments that differ only in H their own sizes, in place of one, moved some onsets by over 200 K, in several functionals alike. The model also assumes that H crowds only H, that bare metal atoms crowd only each other, that a co-reactant's own O, N, halogen, Si, B, Al or Zn species crowd only each other (but for O beside a halide or oxide precursor), and that all the rest crowd each other. In DFT's layers those groups do crowd each other. The assumption stands in for a real layer's defects and for reactions on top of it, so the groups' amounts can add up to more than a real face holds. One further run has a single group. Where a layer was calculated in two cells, and its lone fragment binds more strongly in the wider one than in the narrower, that gain is left out, as is any smaller repulsion."}, "checks_against_measurements": ["This model missed our pass mark against published processes (70% of each outcome right, and temperatures within 50 K, better than guessing their median and 75% in order). So did an earlier version, whose cases guided its changes. It ran at its own doses, on flat faces, and is fitted to no case, but wasn't built blind to any. Growth counted, self-limited or not, at any temperature that the paper tried, unless one foreign solid stayed favoured. The figures are rev-vdW-DF2's. Its new cases are too few for a pass. Of 6 processes that grew the metal, it grew it in 3, but all of those are just old cases with one more dose. In 6 that grew an oxide or a nitride, it grew no metal, but nothing else either. For 7 precursors, its temperatures of decomposition were a mean 219 K from the published ones (42% of the absolute temperature; +162 K with its sign), or 120 K (23%; +40 K) if their carbon can become graphite, against 85 K for guessing their median. Many of the published ones are only upper bounds, and one is disputed. On the old cases, which are no test of the changes, it grew the metal in 19 of the 24 that did (RPBE in 4, and rev-vdW-DF2 in 2 if every adsorbate crowds every other), and wrongly in 3 of the 11 that didn't. It was off by 78 K (16%; +58 K) in 18 lowest reported temperatures of growth, against 47 K for guessing, and by 267 K (50%; +255 K) in 8 of decomposition, or 126 K (24%; +37 K) with graphite, against 86 K. Temperatures outside 50 to 650 °C count as those ends, and without graphite 9 of the 15 precursors didn't decompose below 650 °C. Most of the processes that grew the metal burn the ligands of Ru, Rh or Ir, and none confirms the model's growth from a chloride, or of a silicide or an aluminide.", "Against the tabulated enthalpies of 26 whole reactions of 12 precursors (halides, carbonyls and RuO₄), for each molecule of precursor, the mean absolute error was 1.57 eV (47% of the mean size) in rev-vdW-DF2, 1.59 (47%) in r²SCAN+rVV10, 1.94 (57%) in optB88-vdW and 1.76 (52%) in RPBE. Every one was too far uphill in every method, so the methods' spread doesn't show this error. VASP repeated three of them in all but RPBE, and was a further 0.05 to 0.36 eV uphill (2% to 13% of the error). In rev-vdW-DF2, 93 differences between them of over 0.3 eV (5.1 on average) were 15% off, and 95% had the right sign. So rev-vdW-DF2 missed our pass mark (0.5 eV and 15%). For 3 that burn two precursors' ligands, the mean absolute error was 5.53 eV (8.9% of the mean size) in rev-vdW-DF2, 4.46 (7.1%) in r²SCAN+rVV10, 5.67 (9.1%) in optB88-vdW and 4.88 (7.8%) in RPBE. So rev-vdW-DF2 missed our pass mark (the same).", "Against 15 barriers of small molecules on Ru, Rh, Ir and NiAl, derived from measurements (three are those of functionals that match molecular beams, one of them RPBE), the mean absolute error was 0.41 eV (46% of the mean size) in rev-vdW-DF2, 0.50 (55%) in r²SCAN+rVV10, 0.35 (39%) in optB88-vdW and 0.16 (18%) in RPBE. On average rev-vdW-DF2 put the 7 from the gas 0.56 eV (77%) too low, the 5 splittings on the surface 0.29 eV (31%) too low and the 3 recombinations 0.28 eV (22%) too high. In rev-vdW-DF2, 29 differences between them of over 0.2 eV (0.87 on average) were 58% off, and 86% had the right sign. So rev-vdW-DF2 missed our pass mark (0.2 eV and 25%, with differences under 50% off and 85% right in sign). RPBE met it. Trends between faces are barely tested. No measured case had a halogen, a precursor or a large ligand, or was on Mo or a silicide.", "Against 9 binding energies of H, O and small molecules on Ru, Rh and Ir, derived from measurements, the mean absolute error was 0.33 eV (29% of the mean size) in rev-vdW-DF2, 0.49 (43%) in r²SCAN+rVV10, 0.33 (29%) in optB88-vdW and 0.29 (25%) in RPBE. In rev-vdW-DF2, all of them were too strong. RPBE's error is mostly that of NH₃ and two alkanes, which it binds too weakly or not at all. In rev-vdW-DF2, 7 differences between them of over 0.2 eV (0.61 on average) were 25% off, and 100% had the right sign. So rev-vdW-DF2 missed our pass mark (0.2 eV and 25%, with differences under 50% off and 85% right in sign). Trends between faces are barely tested. No measured case had a halogen, a precursor or a large ligand, or was on Mo or a compound."], "this_network": {"fragments": 57, "steps": {"with a saddle": 81, "with no saddle on their lowest proposed path": 2}, "layers": 12}, "how_steps_are_given": "Each functional's list is the reaction energy and the barrier (electronic, in eV), and log10 of the rate constant per second at 200, 300 and 400 °C. All are for the bare face, and count from reactants that lie apart, so crowding changes them. A rate is the constant times each reactant's coverage, and a landing's is for one site at its dose's pressure. The bonds and the prefactor are rev-vdW-DF2's, and the prefactor goes with the electronic barrier at 300 °C. The lists of fastest steps rank only scissions, chosen transfers and desorption, and not additions or most other reverse steps, which may be faster.", "cycle": {"simulation": "rev-vdW-DF2's at 400 °C", "outcome": "no growth of Ru, with solid C favoured", "route": "A closed route for one unit of film, which doesn't run at any useful rate. It's pieced together from the commonest steps in any of that simulation's cycles, with a preference for taking up a co-reactant and for ordinary by-products.", "net": {"reaction": "Ru(C6H6)(chd)(g) + 3 CH3OH(g) → Ru(s) + 2 cyclo[CH2CH2CH2CH2CHCH](g) + 3 HCHO(g)", "electronic energy, and free energy at 200, 300 and 400 °C with each gas at 1 bar, in eV": {"rev-vdW-DF2": [0.18, -0.65, -0.79, -0.92], "r²SCAN+rVV10": [0.4, -0.44, -0.57, -0.7], "optB88-vdW": [0.03, -0.81, -0.94, -1.07], "RPBE": [-0.04, -0.88, -1.01, -1.14]}, "agreement": "The functionals agree on the sign at 300 °C, where they differ by up to 0.44 eV, or 53% of its mean size.", "by_other_methods": {"about": "Enthalpy at 298 K, partly from measurement. The gases and the solid's free atoms are in each method, in Gaussians, with rev-vdW-DF2's vibrations. The atoms condense by their elements' measured enthalpies of sublimation (CRC Handbook, 2000), and a compound forms from its elements in rev-vdW-DF2. It has no spin–orbit coupling, whose lowering of a heavy atom would put deposition further downhill. No rate or simulation uses it. Against the tabulated enthalpies of 12 reductions of gaseous halides and oxides by H₂, the mean absolute error was 0.46 eV (20% of the mean size) in ωB97M-V, 0.55 (23%) in ωB97M(2) and 0.35 (15%) in CCSD(T). So ωB97M-V missed our pass mark (0.5 eV and 15%). On the 26 reactions by which the slabs' methods were checked, the mean absolute error was 0.72 eV (21% of the mean size) in ωB97M-V, 0.85 (25%) in ωB97M(2) and 0.32 (9.4%) in CCSD(T). On the 3 that burn ligands, the mean absolute error was 1.68 eV (2.7% of the mean size) in ωB97M-V, 1.68 (2.7%) in ωB97M(2) and 0.32 (2.1%) in CCSD(T) (on the 1 that gave a value). No scored case had Rh or Ir.", "enthalpy_at_25_°C_eV": {"CCSD(T)": 0.14, "ωB97M-V": -0.43, "ωB97M(2)": 0.49}}}, "doses": [{"dose": "Ru(C6H6)(chd)", "sum": "Ru(C6H6)(chd)(g) + 6 H* → Ru(s) + 2 cyclo[CH2CH2CH2CH2CHCH](g)", "steps": [{"step": "Ru(C6H6)(chd)(g) → Ru(C6H6)(chd)*", "rev-vdW-DF2": [-4.08, 0.0, 3.7, 3.7, 3.6], "r²SCAN+rVV10": [-4.68, 0.0, 3.7, 3.7, 3.6], "optB88-vdW": [-3.79, 0.0, 3.7, 3.7, 3.6], "RPBE": [-1.02, 0.0, 3.7, 3.7, 3.6]}, {"step": "Ru(C6H6)(chd)* → Ru(chd)* + C6H6*", "note": "Its lowest proposed path had no saddle. Any further barrier is the height of a pose on that path over the lowest one.", "rev-vdW-DF2": [-1.95, 12.1, 12.4, 12.5], "r²SCAN+rVV10": [-2.04, 0.22, 11.1, 11.5, 11.8], "optB88-vdW": [-2.05, 0.0, 13.0, 13.1, 13.1], "RPBE": [-2.18, 0.0, 13.0, 13.1, 13.1], "log10_prefactor": 13.4}, {"step": "Ru(chd)* → Ru* + chd*", "rev-vdW-DF2": [0.02, 0.58, 6.8, 8.0, 8.8], "r²SCAN+rVV10": [0.07, 0.64, 6.2, 7.4, 8.3], "optB88-vdW": [-0.05, 0.52, 7.5, 8.5, 9.2], "RPBE": [-0.04, 0.56, 7.1, 8.2, 8.9], "bonds_at_the_saddle": "Ru–C 3.47 Å", "log10_prefactor": 13.1}, {"step": "C6H6* + H* → cyclo[CH2CHCHCHCHCH]*", "rev-vdW-DF2": [0.55, 0.87, 3.0, 4.6, 5.8], "r²SCAN+rVV10": [0.59, 0.93, 2.3, 4.0, 5.3], "optB88-vdW": [0.48, 0.9, 2.6, 4.3, 5.5], "RPBE": [0.33, 0.88, 2.8, 4.5, 5.7], "bonds_at_the_saddle": "C–H 1.42 Å", "log10_prefactor": 12.2}, {"step": "cyclo[CH2CHCHCHCHCH]* + H* → chd*", "rev-vdW-DF2": [0.41, 0.64, 5.6, 6.8, 7.7], "r²SCAN+rVV10": [0.49, 0.72, 4.8, 6.1, 7.1], "optB88-vdW": [0.36, 0.68, 5.3, 6.5, 7.4], "RPBE": [0.31, 0.66, 5.4, 6.7, 7.5], "bonds_at_the_saddle": "C–H 1.44 Å", "log10_prefactor": 12.5}, {"step": "chd* + H* → cyclo[CH2CH2CH2CHCHCH]*", "times": "2", "rev-vdW-DF2": [0.47, 0.66, 5.7, 7.0, 7.9], "r²SCAN+rVV10": [0.55, 0.72, 5.1, 6.5, 7.5], "optB88-vdW": [0.39, 0.69, 5.4, 6.8, 7.7], "RPBE": [0.31, 0.61, 6.3, 7.4, 8.3], "bonds_at_the_saddle": "C–H 1.50 Å", "log10_prefactor": 12.8}, {"step": "cyclo[CH2CH2CH2CHCHCH]* + H* → cyclo[CH2CH2CH2CH2CHCH]*", "times": "2", "rev-vdW-DF2": [0.64, 0.67, 5.4, 6.8, 7.8], "r²SCAN+rVV10": [0.71, 0.72, 4.6, 6.2, 7.3], "optB88-vdW": [0.63, 0.71, 5.3, 6.7, 7.7], "RPBE": [0.5, 0.59, 6.6, 7.8, 8.6], "bonds_at_the_saddle": "C–H 1.44 Å", "log10_prefactor": 12.7}, {"step": "cyclo[CH2CH2CH2CH2CHCH]* → cyclo[CH2CH2CH2CH2CHCH](g)", "times": "2", "rev-vdW-DF2": [1.9, 1.9, -3.2, 0.3, 2.8], "r²SCAN+rVV10": [2.2, 2.2, -6.4, -2.3, 0.5], "optB88-vdW": [1.86, 1.86, -2.8, 0.6, 3.0], "RPBE": [0.61, 0.61, 10.5, 11.7, 12.4], "log10_prefactor": 17.0}, {"step": "Ru* → Ru(s)", "reaction_energy_eV": {"rev-vdW-DF2": -0.42, "r²SCAN+rVV10": -0.42, "optB88-vdW": -0.39, "RPBE": -0.36}}]}, {"dose": "CH3OH", "sum": "3 CH3OH(g) → 3 HCHO(g) + 6 H*", "steps": [{"step": "CH3OH(g) → CH3OH*", "times": "3", "rev-vdW-DF2": [-1.02, 0.0, 5.2, 5.1, 5.1], "r²SCAN+rVV10": [-1.19, 0.0, 5.2, 5.1, 5.1], "optB88-vdW": [-1.04, 0.0, 5.2, 5.1, 5.1], "RPBE": [-0.41, 0.0, 5.2, 5.1, 4.9]}, {"step": "CH3OH* → CH3O* + H*", "times": "3", "rev-vdW-DF2": [-0.82, 0.4, 10.6, 11.0, 11.3], "r²SCAN+rVV10": [-0.89, 0.45, 10.1, 10.6, 10.9], "optB88-vdW": [-0.83, 0.46, 10.0, 10.5, 10.9], "RPBE": [-0.75, 0.58, 8.8, 9.5, 10.0], "bonds_at_the_saddle": "O–H 1.34 Å", "log10_prefactor": 14.6}, {"step": "CH3O* → HCHO* + H*", "times": "3", "rev-vdW-DF2": [-0.09, 0.55, 8.2, 8.9, 9.4], "r²SCAN+rVV10": [-0.16, 0.52, 8.6, 9.2, 9.7], "optB88-vdW": [-0.02, 0.67, 6.9, 7.9, 8.5], "RPBE": [-0.01, 0.69, 6.8, 7.7, 8.4], "bonds_at_the_saddle": "C–H 1.50 Å", "log10_prefactor": 13.8}, {"step": "HCHO* → HCHO(g)", "times": "3", "rev-vdW-DF2": [1.82, 1.82, -2.0, 1.2, 3.4], "r²SCAN+rVV10": [2.06, 2.06, -4.6, -0.9, 1.6], "optB88-vdW": [1.79, 1.79, -1.7, 1.4, 3.6], "RPBE": [1.2, 1.2, 4.5, 6.6, 8.1], "log10_prefactor": 17.2}]}]}, "competing_reactions": {"fastest_steps_of_each_reactant_and_ligand": {"Ru(C6H6)(chd)*": [{"step": "Ru(C6H6)(chd)* → Ru(chd)* + C6H6*", "values": "as above"}, {"step": "Ru(C6H6)(chd)* → Ru(cyclo[CCHCHCHCHCH])(chd)* + H*", "rev-vdW-DF2": [-1.94, 0.24, 11.7, 12.0, 12.2], "r²SCAN+rVV10": [-2.05, 0.24, 11.6, 11.9, 12.1], "optB88-vdW": [-1.95, 0.28, 11.2, 11.6, 11.8], "RPBE": [-1.9, 0.28, 11.2, 11.6, 11.8], "bonds_at_the_saddle": "C–H 1.56 Å", "log10_prefactor": 14.0}, {"step": "Ru(C6H6)(chd)* → Ru(C6H6)* + chd*", "note": "Its top is the highest of several saddles.", "rev-vdW-DF2": [-2.12, 0.35, 9.8, 10.3, 10.7], "r²SCAN+rVV10": [-2.17, 0.41, 9.0, 9.7, 10.2], "optB88-vdW": [-2.32, 0.22, 11.1, 11.4, 11.6], "RPBE": [-2.54, 0.39, 9.3, 10.0, 10.4], "bonds_at_the_saddle": "Ru–C 2.94 Å", "log10_prefactor": 13.3}, {"step": "Ru(C6H6)(chd)* → Ru(C6H6)(chd)(g)", "rev-vdW-DF2": [4.08, 4.08, -25.9, -18.1, -12.7], "r²SCAN+rVV10": [4.68, 4.68, -32.3, -23.5, -17.3], "optB88-vdW": [3.79, 3.79, -22.8, -15.6, -10.6], "RPBE": [1.02, 1.02, 6.6, 8.7, 10.1], "log10_prefactor": 17.7}], "CH3OH*": [{"step": "CH3OH* → CH3O* + H*", "values": "as above"}, {"step": "CH3OH* → CH2OH* + H*", "rev-vdW-DF2": [-0.44, 0.41, 9.1, 9.5, 9.9], "r²SCAN+rVV10": [-0.52, 0.39, 9.3, 9.7, 10.0], "optB88-vdW": [-0.37, 0.52, 7.8, 8.5, 9.0], "RPBE": [-0.26, 0.63, 6.7, 7.5, 8.2], "bonds_at_the_saddle": "C–H 1.45 Å", "log10_prefactor": 13.1}, {"step": "CH3OH* → CH3OH(g)", "rev-vdW-DF2": [1.02, 1.02, 5.9, 7.6, 8.8], "r²SCAN+rVV10": [1.19, 1.19, 4.0, 6.1, 7.5], "optB88-vdW": [1.04, 1.04, 5.7, 7.4, 8.6], "RPBE": [0.41, 0.41, 12.4, 13.0, 13.1], "log10_prefactor": 16.6}], "chd*": [{"step": "chd* → cyclo[CH2CHCHCHCHCH]* + H*", "rev-vdW-DF2": [-0.41, 0.24, 11.3, 11.6, 11.7], "r²SCAN+rVV10": [-0.49, 0.23, 11.4, 11.6, 11.8], "optB88-vdW": [-0.36, 0.32, 10.4, 10.8, 11.1], "RPBE": [-0.31, 0.35, 10.1, 10.6, 10.9], "bonds_at_the_saddle": "C–H 1.44 Å", "log10_prefactor": 13.6}, {"step": "chd* → chd(g)", "rev-vdW-DF2": [3.05, 3.05, -14.5, -8.9, -5.0], "r²SCAN+rVV10": [3.44, 3.44, -18.6, -12.3, -7.9], "optB88-vdW": [2.97, 2.97, -13.6, -8.1, -4.4], "RPBE": [1.6, 1.6, 0.9, 3.8, 5.8], "log10_prefactor": 17.9}], "C6H6*": [{"step": "C6H6* → cyclo[CCHCHCHCHCH]* + H*", "rev-vdW-DF2": [-0.25, 0.43, 9.5, 10.1, 10.5], "r²SCAN+rVV10": [-0.39, 0.34, 10.5, 10.9, 11.1], "optB88-vdW": [-0.13, 0.57, 8.1, 8.9, 9.4], "RPBE": [0.03, 0.72, 6.5, 7.5, 8.3], "bonds_at_the_saddle": "C–H 1.51 Å", "log10_prefactor": 13.9}, {"step": "C6H6* → C6H6(g)", "rev-vdW-DF2": [2.53, 2.53, -10.4, -5.7, -2.5], "r²SCAN+rVV10": [2.88, 2.88, -14.1, -8.8, -5.1], "optB88-vdW": [2.37, 2.37, -8.6, -4.2, -1.2], "RPBE": [0.93, 0.93, 6.7, 8.4, 9.5], "log10_prefactor": 16.6}]}, "the_precursor_alone": {"about": "One dose and purge of the precursor on the clean face at 400 °C, in rev-vdW-DF2's simulation.", "gases_given_off_less_taken_up_per_nm2": {"C6H6(g)": 120, "H2(g)": 65, "Ru(C6H6)(chd)(g)": -63, "chd(g)": 6.6}, "left_on_each_nm2": {"C2*": 8.5, "CHCHC*": 0.096}, "one_of_its_routes": "Ru(C6H6)(chd)(g) → Ru(s) + 2 C6H6(g) + H2(g)", "steps": [{"step": "Ru(C6H6)(chd)(g) → Ru(C6H6)(chd)*", "values": "as above"}, {"step": "Ru(C6H6)(chd)* → Ru(chd)* + C6H6*", "values": "as above"}, {"step": "Ru(chd)* → Ru(cyclo[CH2CHCHCHCHCH])* + H*", "rev-vdW-DF2": [-0.43, 0.28, 10.6, 11.0, 11.3], "r²SCAN+rVV10": [-0.45, 0.31, 10.3, 10.7, 11.1], "optB88-vdW": [-0.43, 0.3, 10.3, 10.8, 11.1], "RPBE": [-0.41, 0.3, 10.4, 10.8, 11.1], "bonds_at_the_saddle": "C–H 1.40 Å", "log10_prefactor": 13.4}, {"step": "Ru(cyclo[CH2CHCHCHCHCH])* → Ru* + cyclo[CH2CHCHCHCHCH]*", "note": "Its top is the highest of several saddles.", "rev-vdW-DF2": [0.04, 1.11, 1.4, 3.4, 4.7], "r²SCAN+rVV10": [0.03, 1.23, 0.2, 2.4, 3.9], "optB88-vdW": [0.03, 1.13, 1.3, 3.3, 4.6], "RPBE": [0.06, 1.47, -2.4, 0.2, 2.1], "bonds_at_the_saddle": "Ru–C 3.00 Å", "log10_prefactor": 13.1}, {"step": "cyclo[CH2CHCHCHCHCH]* → C6H6* + H*", "rev-vdW-DF2": [-0.55, 0.32, 10.6, 10.9, 11.2], "r²SCAN+rVV10": [-0.59, 0.34, 10.3, 10.7, 11.0], "optB88-vdW": [-0.48, 0.42, 9.5, 10.0, 10.5], "RPBE": [-0.33, 0.55, 8.1, 8.9, 9.5], "bonds_at_the_saddle": "C–H 1.42 Å", "log10_prefactor": 13.7}, {"step": "C6H6* → C6H6(g)", "times": "2", "values": "as above"}, {"step": "2 H* → H2*, with no saddle by assumption", "note": "Many starts of H2* fell apart as they relaxed on the learned potential PET-MAD, so the simulation lets it split and rejoin with no saddle, beside any path that has one. DFT didn't test that.", "reaction_energy_eV": {"rev-vdW-DF2": 0.68, "r²SCAN+rVV10": 0.75, "optB88-vdW": 0.67, "RPBE": 0.64}}, {"step": "H2* → H2(g)", "rev-vdW-DF2": [0.61, 0.61, 7.9, 9.0, 9.7], "r²SCAN+rVV10": [0.76, 0.76, 6.3, 7.6, 8.5], "optB88-vdW": [0.55, 0.55, 8.5, 9.5, 10.1], "RPBE": [0.41, 0.41, 10.0, 10.7, 11.1], "log10_prefactor": 14.3}, {"step": "Ru* → Ru(s)", "values": "as above"}]}, "by_thermodynamics": {"about": "Each reactant's most favourable overall reaction by itself or with the film, whatever its rate, among the calculated solids and this network's gases, by rev-vdW-DF2's free energy at 300 °C.", "Ru(C6H6)(chd)": {"reaction": "Ru(C6H6)(chd)(g) → Ru(s) + 17/2 C(s) + 7/2 CH4(g)", "electronic energy, and free energy at 200, 300 and 400 °C with each gas at 1 bar, in eV": {"rev-vdW-DF2": [-5.39, -7.0, -7.3, -7.58], "r²SCAN+rVV10": [-5.57, -7.17, -7.47, -7.75], "optB88-vdW": [-5.54, -7.15, -7.45, -7.73], "RPBE": [-4.44, -6.05, -6.35, -6.63]}, "agreement": "The functionals agree on the sign at 300 °C, where they differ by up to 1.12 eV, or 16% of its mean size."}, "CH3OH": {"reaction": "CH3OH(g) → 1/4 CO2(g) + 3/4 CH4(g) + 1/2 H2O(g)", "electronic energy, and free energy at 200, 300 and 400 °C with each gas at 1 bar, in eV": {"rev-vdW-DF2": [-0.68, -0.99, -1.04, -1.09], "r²SCAN+rVV10": [-0.7, -1.01, -1.06, -1.11], "optB88-vdW": [-0.68, -0.99, -1.04, -1.1], "RPBE": [-0.78, -1.09, -1.15, -1.2]}, "agreement": "The functionals agree on the sign at 300 °C, where they differ by up to 0.11 eV, or 10% of its mean size."}}, "decomposition_in_the_gas": {"method": "Single points in Gaussian bases in our DFT code, on PBE0-D3(BJ) structures, for the single steps that a search with the learned potential OrbMol-v2 found likeliest. Saddles have transition-state theory's rates, and bonds that break without one a ceiling, from rejoining at every collision. The rates are for 10 Pa of the vapour in 100 Pa of N2, and are forward ones alone, so less is lost where the products rejoin. Surfaces, chains and routes of several steps aren't counted, and can be far faster. Against 5 measured rates of silanes' and aluminium alkyls' eliminations at high pressure, the rates were off by a mean factor of 18.1 in ωB97M-V, 19.8 in PBE0-D3(BJ) and 86.0 in r²SCAN-D4. As free-energy barriers, in ωB97M-V, 8 differences between them of over 0.2 eV (0.68 on average) were 29% off, and 100% had the right sign. So ωB97M-V missed our pass mark (tenfold, with differences under 50% off and 85% right in sign). No transition metal's rate was checked, nor the slowing at low pressure. These rates aren't in the simulation.", "Ru(C6H6)(chd)": {"fastest_at_400_°C": "Ru(C6H6)(chd) → Ru(chd) + C6H6", "doubts": ["A cyclic diene can pass its hydrogens to the metal and on to another ligand, or lose them as H2, in several steps, which the total lacks.", "Some of these results are doubtful; see the notes after them."], "log10 of a ceiling on the calculated channels' forward rate per second at 200, 300 and 400 °C": {"ωB97M-V": [-14.0, -8.3, -4.3], "PBE0-D3(BJ)": [-14.0, -8.3, -4.3], "r²SCAN-D4": [-15.0, -9.1, -5.0], "ωB97M(2)": [-20.2, -13.4, -8.6], "CCSD(T)": [-17.6, -11.3, -6.8]}, "notes_on_the_results": {"doubts": ["ωB97M-V's energy of Ru(C6H6)(chd) → Ru(chd) + C6H6 is 33 kJ/mol below CCSD(T)'s 338 (both electronic), so the main value is unsure.", "The energy of Ru(C6H6)(chd) → Ru(chd) + C6H6 by ωB97M(2) lies 47 kJ/mol outside the other functionals' 305 to 314 (all electronic). Either side may be wrong."]}}, "CH3OH": {"fastest_at_400_°C": "CH3OH → CH3 + OH", "log10 of a ceiling on the calculated channels' forward rate per second at 200, 300 and 400 °C": {"ωB97M-V": [-27.2, -20.1, -15.0], "PBE0-D3(BJ)": [-26.3, -19.3, -14.4], "r²SCAN-D4": [-24.5, -17.9, -13.2], "ωB97M(2)": [-27.5, -20.3, -15.2], "CCSD(T)": [-26.8, -19.7, -14.8]}}}}, "simulated_growth": {"about": "Simulated every 25 °C. Growth is the metal's atoms a nm² in the last cycle, and counts from 0.15. It's unlimited, as in chemical vapour deposition, if it's over 30 or if a dose of the precursor by itself still deposits over a quarter as much after 200 to 1,900 s of it, on the shared steps, which lack any traps or routes that this cycle's add. That deposit may then still be changing, by tenfold or more. What one reactant deposits otherwise is named at about that share, and etching is a net loss of the metal. Such rates assume an endless supply of gas. Self-limited growth needn't be saturated, since the cycle may clear the residues that stop a reactant by itself. A window is where growth is self-limited, the metal's share of the deposit is within 9 at.% of the film's, the precursor doesn't go on depositing with its residues, and no foreign solid is named. One is named only if it's favoured at the end of every dose (in unlimited growth, of the precursor's), among the elements and the incomplete set of compounds, nearly all binary, that were calculated. The face also has to hold over one atom a nm² of each of its foreign elements, even if only in whole ligands, so a solid may be favoured within a window too. Of several, the one that gains most for each of its atoms is named, though another may be more stable. All four functionals put every checked deposition from a halide, a carbonyl or RuO4 too far uphill, by about half of its enthalpy's mean size, so a lack of growth, or etching, may be false even where they agree.", "doubt": "In the model all sites are alike, and each fragment and top has the best place that was found, so on this face every site can act as the step's edge, and the terraces have no paths of their own. As the precursor lands, a ligand already lets go of much of its hold on the metal, so its binding includes that, and its first barriers aren't those of the whole molecule. Whether a search finds such a form is partly chance, and can make similar precursors' binding differ by over 2 eV. The precursor's carbon has no sink in the model's main runs, so any that stays shuts the face, and limits the growth by assumption. A lack of deposition by the precursor alone, or a window's upper end, is therefore no sign that it's stable. In the other limit, if its carbon can also become graphite with no barrier, which may be too easy, the precursor alone first goes on depositing at 300 °C in rev-vdW-DF2. Only bare C atoms and chains become graphite, so any other fragments can jam the face, and delay that by over 100 K. Growth counts as self-limited at 225 °C in RPBE, though it's unlimited at a lower temperature. Only thresholds tell the two apart, so it may still rise in step with the dose.", "rev-vdW-DF2": {"outcomes": {"50 to 650 °C": "no growth of Ru, with solid C favoured"}, "°C": [100, 150, 200, 250, 300, 350, 400], "Ru in a cycle": [0, 0, 0, 0, 0, 0, 0], "Ru from the precursor alone, with no sink for its carbon": [0, 0, 0, 0, 0, 0, 0], "Ru from the precursor alone, if its residues can form solids, and its carbon graphite, with no barrier": [0, 0, 0, 0, 1.0, 81, 66], "C left in broken ligands by its first dose": [12, 17, 17, 17, 17, 17, 17], "at_400_°C_where_the_cycles_give_no_growth": {"left_on_each_nm2": {"C2*": 8.9}, "most_limiting_step": "The face is still slowly filling with C, of which the doses remove less than they bring."}}, "r²SCAN+rVV10": {"outcomes": {"50 to 650 °C": "no growth of Ru, with solid C favoured"}, "°C": [100, 150, 200, 250, 300, 350, 400], "Ru in a cycle": [0, 0, 0, 0, 0, 0, 0], "Ru from the precursor alone, with no sink for its carbon": [0, 0, 0, 0, 0, 0, 0], "Ru from the precursor alone, if its residues can form solids, and its carbon graphite, with no barrier": [0, 0, 0, 0, 0, 0.58, 42], "still_changing_in_the_last_cycle": "50 °C", "earlier_cycles_that_did_grow_where_the_last_doesn't,_if_ten_or_more": {"50 °C": 10}, "C left in broken ligands by its first dose": [9.8, 16, 17, 17, 17, 17, 17], "at_400_°C_where_the_cycles_give_no_growth": {"left_on_each_nm2": {"C2*": 9.2, "O*": 0.58}, "most_limiting_step": "C* + O* → CO*, in the dose and purge of CH3OH. Its barrier on the bare face is 1.34 eV. Made ten times faster both ways, it raises the growth a few cycles later from 1.4e-07 to 3.3e-07, the most of 5 tried that pile up no residue. Over the last 20 of 200 more cycles the mean growth is 8.7e-05 with that haste, and 1.1e-07 without."}}, "optB88-vdW": {"outcomes": {"50 to 650 °C": "no growth of Ru, with solid C favoured"}, "°C": [100, 150, 200, 250, 300, 350, 400], "Ru in a cycle": [0, 0, 0, 0, 0, 0, 0], "Ru from the precursor alone, with no sink for its carbon": [0, 0, 0, 0, 0, 0, 0], "Ru from the precursor alone, if its residues can form solids, and its carbon graphite, with no barrier": [0, 0, 0, 0, 0.17, 51, 31], "earlier_cycles_that_did_grow_where_the_last_doesn't,_if_ten_or_more": {"50 °C": 12}, "C left in broken ligands by its first dose": [11, 17, 17, 17, 17, 17, 17], "at_400_°C_where_the_cycles_give_no_growth": {"left_on_each_nm2": {"C2*": 8.9}, "most_limiting_step": "The face is still slowly filling with C, of which the doses remove less than they bring."}}, "RPBE": {"outcomes": {"50 to 150 °C": "no growth of Ru, with solid C favoured", "175 °C": "no growth of Ru", "200 °C": "unlimited growth, with solid C favoured", "225 °C": "self-limited growth", "250 to 650 °C": "no growth of Ru, with solid C favoured"}, "°C": [100, 150, 200, 250, 300, 350, 400], "Ru in a cycle": [0, 0.14, 0.3, 0.06, 0, 0, 0], "Ru from the precursor alone, with no sink for its carbon": [0, 0.01, 0.1, 0, 0, 0, 0], "Ru from the precursor alone, if its residues can form solids, and its carbon graphite, with no barrier": [0, 0.01, 3.9, 23, 94, 120], "still_changing_in_the_last_cycle": "125 to 150 and 200 to 250 °C", "earlier_cycles_that_did_grow_where_the_last_doesn't,_if_ten_or_more": {"150 °C": 84, "175 °C": 25, "250 °C": 79, "275 °C": 48, "300 °C": 18}, "C left in broken ligands by its first dose": [1.5, 1.9, 1.4, 1.4, 4.8, 11, 12], "at_175_°C_where_the_cycles_give_no_growth": {"left_on_each_nm2": {"C2*": 1.7, "Ru(cyclo[CH2CHCHCHCHCH])*": 1.6, "O*": 1.2, "CHCHC*": 0.25}, "most_limiting_step": "Ru(cyclo[CH2CHCHCHCHCH])* → Ru* + cyclo[CH2CHCHCHCHCH]*, in the dose and purge of CH3OH. Its barrier on the bare face is 1.47 eV. Made ten times faster both ways, it raises the growth a few cycles later from 0.084 to 1.4, the most of 7 tried that pile up no residue. Over the last 20 of 200 more cycles the mean growth is 0.34 with that haste, and 0.076 without. It makes a bare adatom, which real growth may not need."}}, "rev-vdW-DF2, if every adsorbate crowds every other": {"50 to 650 °C": "no growth of Ru, with solid C favoured"}}, "one_simulated_cycle": {"about": "Cycle 100 of rev-vdW-DF2's simulation at 400 °C, on each nm². Only the largest amounts are given.", "doses": [{"dose": "Ru(C6H6)(chd)", "gases_given_off_less_taken_up": {"CO(g)": 0.0058}, "left_after_its_purge": {"C2*": 8.9}}, {"dose": "CH3OH", "gases_given_off_less_taken_up": {"H2(g)": 2.0, "CH3OH(g)": -1.9, "HCHO(g)": 1.8, "CO(g)": 0.1}, "left_after_its_purge": {"C2*": 8.9}}]}, "simulated_window_up_to_400_°C": {"rev-vdW-DF2": "none", "r²SCAN+rVV10": "none", "optB88-vdW": "none", "RPBE": "225 °C", "agreement": "The functionals disagree on whether there is one.", "rev-vdW-DF2, if every adsorbate crowds every other": "none", "what the precursor's own deposition leaves of each window if its carbon can also become graphite with no barrier": {"RPBE": "none"}}}